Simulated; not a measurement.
{"formula": "TlTbSe2", "space_group": "R-3m", "property": "surface energy and band edges", "of": {"face": "(0 0 0 1)", "termination": "half a plane of Tl, with Se at 2.25 Å beneath it as cut"}, "method": {"name": "r²SCAN+rVV10 on a slab, with HSE06 for the band edges that are marked so", "program": "our DFT code", "known_error": "In our tests on ten faces, ionisation energies were on average 0.4 eV off in HSE06 and 0.8 in r²SCAN, and up to 1.1 and 1.7 too low (MgO), and seven faces' affinities 0.3 and 0.4 eV off on average, and up to 0.9 and 1.2; the surface energy is untested."}, "notes": ["The cut leaves half of one plane on each side, and a face that ends in a whole plane can have very different values.", "The cut breaks 20.1 Tl–Se (3.29 Å) bonds per nm², for the two new faces together.", "The band edges leave out the 4f levels of Tb, which may really lie in the gap and set the ionisation energy or the affinity.", "The slab is bare and stoichiometric. A learned potential (PET-OMat) chose its cut and starting positions, from which r²SCAN+rVV10 relaxed it, with its middle held. A reconstruction may have been missed.", "The remaining notes are on the crystal's structure and ground state.", "Tb is calculated as trivalent, with its 4f electrons held in the core, so their moment and levels are left out. Its PAW file is pslibrary's, regenerated with an added f projector that was set by agreement with VASP.", "The gap in r²SCAN+rVV10 is typically 20 to 30% too narrow, by our tests.", "The ground state's values with spin–orbit coupling are our DFT code's without it, plus the changes that VASP finds in r²SCAN, since our DFT code can't add it with our PAW files that hold 4f electrons in the core."], "values": {"surface_energy_J_per_m2": 0.33, "ionisation_energy_eV": 3.73, "electron_affinity_eV": 2.31, "ionisation_energy_hse06_eV": 3.77, "electron_affinity_hse06_eV": 2.05, "gap_at_face_eV": 1.41, "tensile_surface_stress_averaged_over_directions_N_per_m": 0.2, "outer_atoms_move_out_from_slab_middle_A": {"Tl": -0.38}}, "structure": {"cell": {"a": 4.147, "c": 23.076}, "sites": [["Tl", "3a", 0, 0, 0], ["Tb", "3b", 0, 0, 0.5], ["Se", "6c", 0, 0, 0.2356]], "relaxed_in": "r²SCAN+rVV10", "starting_structure": "a calculated one from the Materials Project", "slab": {"atoms": 24, "thickness_A": 23.1, "surface_cell": {"a": 4.15, "b": 7.18, "gamma": 90.0}}}, "ground_state": {"method": "r²SCAN+rVV10", "program": "our DFT code", "energy_above_hull_meV_per_atom": 0, "magnetic_order_without_4f_moments": "none"}, "notes_on_the_results": {"notes": ["The values leave out spin–orbit coupling, which takes the crystal's gap from 1.41 to 1.37 eV, and can move both band edges."]}, "run_times": {"this_property": ["The learned potential PET-OMat, first guess at the structure, which DFT may not use (4 atoms): 8 s on 4 vCPUs (AMD EPYC).", "The learned potential PET-OMat, screening and relaxations of candidate slabs, 3 runs (at most 128 atoms): from 28 s (1 face) to 2.4 min (13 faces) on 16 vCPUs (AMD EPYC), summing to 3.5 min.", "Our DFT code, r²SCAN+rVV10 relaxation in a fixed cell, 6 runs (cell with vacuum): from 14 s (16 atoms, 12 k-points, 4 steps) to 41 s (40 atoms, 8 k-points, 6 steps) on 16 vCPUs (AMD EPYC), summing to 2.3 min.", "Our DFT code, r²SCAN+rVV10 single point, 8 runs: from 10 s (4 atoms, 120 k-points) to 38 s (20 atoms, 15 k-points, cell with vacuum) on 4 vCPUs (AMD EPYC), summing to 3.0 min.", "Our DFT code, r²SCAN+rVV10 single point, 4 runs (cell with vacuum): from 15 s (24 atoms, 15 k-points) to 26 s (40 atoms, 10 k-points) on 16 vCPUs (AMD EPYC), summing to 77 s.", "Our DFT code, r²SCAN+rVV10 single point with band energies, 3 runs (cell with vacuum): from 29 s (28 atoms, 15 k-points, bands at 21 k-points) to 55 s (40 atoms, 10 k-points, bands at 21 k-points) on 16 vCPUs (AMD EPYC), summing to 1.9 min.", "Our DFT code, r²SCAN+rVV10 single point with band energies, 2 runs (4 atoms, bands at 1 k-point): 6 s (64 k-points) and 7 s (196 k-points) on 4 vCPUs (AMD EPYC).", "Our DFT code, HSE06 single point with band energies (4 atoms, 196 k-points, bands at 3 k-points): 59 s on 16 vCPUs (AMD EPYC).", "Our DFT code, HSE06 single point, 3 runs (cell with vacuum): from 3.1 min (16 atoms, 6 k-points) to 9.3 min (28 atoms, 3 k-points) on 16 vCPUs (AMD EPYC), summing to 16 min.", "Together these used 7.3 vCPU-hours.", "These runs were for 3 cuts of its faces together."]}}